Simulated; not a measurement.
{"formula": "AgBiSCl2", "space_group": "Cmcm", "property": "band gap", "method": {"name": "HSE06, without phonons or spin–orbit coupling, but for the values that name the coupling", "program": "dft", "known_error": "In our tests on 56 compounds of Tl, Pb or Bi, HSE06 without spin–orbit coupling missed the measured gap by 0.5 eV on average, and was usually too wide."}, "notes": ["The change that spin–orbit coupling makes to the gap is from HSE06 made self-consistent with it.", "In our tests on 16 gaps under 4 eV, HSE06 with the coupling was 0.2 eV narrower than measured on average, and it can be 1 eV narrower in an ionic crystal.", "Coordinates of k are in the reciprocal axes of the conventional cell."], "structure": {"cell": {"a": 4.022, "b": 13.846, "c": 8.741}, "sites": [["Ag", "4a", 0, 0, 0], ["Bi", "4c", 0, 0.2911, 0.25], ["S", "4c", 0, 0.9186, 0.25], ["Cl", "8f", 0, 0.3427, 0.5614]], "relaxed_in": "r²SCAN", "starting_structure": "a measured one from the Crystallography Open Database"}, "values": {"band_gap_eV": 1.96, "gap_type": "direct", "valence_top_at": "zone-boundary point k = (0, 1, 0)", "conduction_bottom_at": "zone-boundary point k = (0, 1, 0)", "least_direct_gap_eV": 1.96, "band_gap_with_spin_orbit_eV": 1.55, "least_direct_gap_with_spin_orbit_eV": 1.55}, "ground_state": {"method": "r²SCAN", "program": "dft", "energy_above_hull_meV_per_atom": 0, "band_gap_eV": 1.32, "band_gap_with_spin_orbit_eV": 0.93, "magnetic_order": "none"}, "run_times": {"this_property": ["HSE06 single point with band energies (10 atoms, 81 k-points, bands at 5 k-points): 40 s on 16 vCPUs (AMD EPYC).", "HSE06 single point (10 atoms, 20 k-points): 12 s on 16 vCPUs (AMD EPYC).", "HSE06+SOC single point (10 atoms, 20 k-points): 43 s on 16 vCPUs (AMD EPYC).", "Together these used 25 vCPU-minutes."]}}